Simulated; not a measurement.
{"formula": "Y6GeSi2S3", "space_group": "C2/m", "property": "relaxed structure and formation energy", "method": {"name": "r²SCAN", "program": "dft", "known_error": "On compounds other than oxides and halides in our tests, it missed measured formation enthalpies by 0.06 eV per atom and volumes by 1.6% on average. Its competing phases and elements may have used any of our builds. Put on one zero, their energies agreed within 0.13 meV per atom in nine of ten, but about one magnetic run in fifty ended in another state."}, "notes": ["A learned potential took the relaxation's first steps, and DFT finished it. No distortion of lower symmetry was looked for, except any that an order of spins or orbitals brings, so the crystal may be unstable against one.", "The hull is built from a list of measured and predicted phases of these elements, in the same method. Most of those were relaxed by a learned potential and then loosely by DFT, which in a few left the potential's cell as it was.", "In our tests the cohesive energies of 22 transition metals missed by 0.4 eV per atom on average, and a compound carries its elements' errors in proportion.", "The states at the Fermi level are averaged over about 0.1 eV.", "A label such as Y1 counts that element's sites, in the structure's order.", "Our list of phases has no other structure of this formula, so none was compared."], "values": {"formation_energy_eV_per_atom": -1.619, "energy_above_hull_meV_per_atom": 49, "cohesive_energy_eV_per_atom": 5.52, "band_gap_eV": 0.0, "states_at_fermi_level_per_eV_per_atom": 0.19, "unenhanced_sommerfeld_coefficient_mJ_per_K2_per_mol_of_atoms": 0.46, "density_g_per_cm3": 4.47, "volume_Å3_per_atom": 23.47, "magnetic_order": "none", "dimensions_of_bonding": 3, "is_polar": false, "nearest_neighbours_Å": {"Y–Ge": 2.85, "Y–Si": 2.85, "Y–S": 2.87}, "neighbours": {"Y1": "2 Si at 2.85 Å, 1 Ge at 2.86 Å and 3 S (1 at 2.87 and 2 at 2.88 Å)", "Y2": "3 Si at 2.85 Å and 3 S at 2.88 Å", "Y3": "1 Si at 2.85 Å, 2 Ge at 2.85 Å and 3 S (2 at 2.87 and 1 at 2.88 Å)", "Ge": "6 Y (4 at 2.85 and 2 at 2.86 Å) [octahedron]", "Si": "6 Y at 2.85 Å [octahedron]", "S1 and S2": "6 Y at 2.87 to 2.88 Å [SY₆ octahedron]"}, "lowest_mixture_of_other_formulas": [{"formula": "Y3GeS2", "space_group": "Immm", "share_of_atoms": 0.5, "formation_energy_eV_per_atom": -1.944, "structure_is_by_analogy": true}, {"formula": "YSi", "space_group": "Cmcm", "share_of_atoms": 0.25, "formation_energy_eV_per_atom": -0.9, "structure_is_from": "the Materials Project"}, {"formula": "Y3SiS2", "space_group": "Immm", "share_of_atoms": 0.25, "formation_energy_eV_per_atom": -1.88, "structure_is_from": "the Materials Project"}], "energy_above_that_mixture_meV_per_atom": 49}, "structure": {"cell": {"a": 17.684, "b": 4.039, "c": 8.118, "beta": 103.73}, "sites": [["Y", "4i", 0.1662, 0, 0.0863], ["Y", "4i", 0.1677, 0, 0.5812], ["Y", "4i", 0.4989, 0, 0.7512], ["Ge", "2a", 0, 0, 0], ["Si", "4i", 0.3333, 0, 0.6664], ["S", "2c", 0, 0, 0.5], ["S", "4i", 0.3334, 0, 0.1665]], "relaxed_in": "r²SCAN", "before_relaxation": {"source": "a calculated one from the Alexandria database", "space_group": "C2/m", "cell": {"a": 17.672, "b": 4.041, "c": 8.115, "beta": 104.03}, "sites": [["Y", "4i", 0.1672, 0, 0.086], ["Y", "4i", 0.1673, 0, 0.5814], ["Y", "4i", 0.4996, 0, 0.7496], ["Ge", "2a", 0, 0, 0], ["Si", "4i", 0.3334, 0, 0.6667], ["S", "2c", 0, 0, 0.5], ["S", "4i", 0.3334, 0, 0.1667]]}}, "notes_on_the_results": {"notes": ["Through its 3 S, each Y shares edges with 3 Y, and corners with 9 Y (Y–S–Y 89 to 180°). That count leaves out Ge and Si.", "The formation energy is relative to hcp Y (ferromagnetic in r²SCAN, unlike the real metal; the moments lower that metal by about 40 meV per Y atom), diamond Ge, diamond Si and orthorhombic S₈.", "No lower state came from starting with parallel spins."]}, "run_times": {"relaxation_and_ground_state": ["The learned potential PET-MAD, first guess at the structure, which DFT may not use (12 atoms): 12 s on 4 vCPUs (Intel Xeon).", "r²SCAN single point, 2 runs (12 atoms): 14 s (36 k-points, spin-polarised) and 14 s (135 k-points, light settings) on 4 vCPUs (AMD EPYC).", "r²SCAN single point, 3 runs (12 atoms): from 8 s to 9 s (both of those: 135 k-points, spin-polarised, light settings) on 16 vCPUs (AMD EPYC), summing to 26 s.", "r²SCAN relaxation (12 atoms, 135 k-points, 5 steps): 11 s on 16 vCPUs (AMD EPYC).", "r²SCAN single point with band energies (12 atoms, 160 k-points, bands at 225 k-points): 13 s on 16 vCPUs (AMD EPYC).", "Together these used 16 vCPU-minutes."]}}